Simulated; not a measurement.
{"formula": "Ag3Te2Se", "space_group": "Immm", "property": "Bader charges", "method": {"name": "r²SCAN, with Bader's analysis of the density", "program": "our DFT code", "known_error": "In our tests on over 100 crystals, our DFT code's and VASP's mean charges of an element differed by 0.01 e in the median, and by about 0.3 e at most, in perchlorates, where our DFT code's match a calculation with all the electrons."}, "notes": ["A Bader charge is not an oxidation state: in a salt it's usually smaller, and in an alloy it also counts how the atoms share the space.", "Our own script averages the atoms' charges, and gives any maximum of the density on a bond between two like atoms of a non-metal or metalloid to those atoms.", "Electrons between the atoms, as in an electride, count as an atom's unless the density has a maximum there.", "The values leave out spin–orbit coupling."], "structure": {"cell": {"a": 4.013, "b": 5.736, "c": 12.157}, "sites": [["Ag", "2a", 0, 0, 0], ["Ag", "4i", 0, 0, 0.3441], ["Te", "4j", 0.5, 0, 0.1669], ["Se", "2d", 0.5, 0, 0.5]], "relaxed_in": "r²SCAN", "starting_structure": "a calculated one from the Alexandria database"}, "values": {"mean_charges_e": {"Ag": 0.27, "Te": -0.15, "Se": -0.52}, "mean_basin_volumes_Å3": {"Ag": 18.9, "Te": 29.1, "Se": 24.9}}, "ground_state": {"method": "r²SCAN", "program": "our DFT code", "energy_above_hull_meV_per_atom": 63, "magnetic_order": "none"}, "run_times": {"this_property": ["Our DFT code, r²SCAN single point with Bader charges (6 atoms, 576 k-points): 18 s on 4 vCPUs (AMD EPYC)."]}}